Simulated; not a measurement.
{"formula": "LiBe4P3", "space_group": "R-3m", "property": "effective masses", "method": {"name": "r²SCAN without spin–orbit coupling or phonons, as the bare bands' conductivity masses, averaged over each edge's carriers at 300 K", "program": "The DFT code and BoltzTraP2 26.3.1", "known_error": "In our tests against HSE06 with spin–orbit coupling, r²SCAN's mean masses were 8% off for the electrons of 12 semiconductors and 13% off for the holes of nine, which were mostly too light."}, "notes": ["A carrier's mass is the harmonic mean over directions.", "The distance to the next band is the least at one k-point, among the states within 0.1 eV of the edge.", "Values are capped at 50 mₑ. A heavier mass is only rough, and the interpolation's noise can make it far too light.", "Coordinates of k are in the reciprocal axes of the conventional cell."], "structure": {"cell": {"a": 3.614, "c": 28.302}, "sites": [["Li", "3a", 0, 0, 0], ["Be", "6c", 0, 0, 0.1989], ["Be", "6c", 0, 0, 0.41], ["P", "3b", 0, 0, 0.5], ["P", "6c", 0, 0, 0.2727]], "relaxed_in": "r²SCAN", "starting_structure": "a calculated one, made by putting other elements into a structure from the Materials Project or the Crystallography Open Database and relaxing it with the learned potential PET-OMat"}, "values": {"electron_mass_mₑ": 0.37, "electron_masses_by_direction_mₑ": {"in the ab plane": 0.24, "along c": "over 50"}, "electron_density_of_states_mass_mₑ": 2.9, "effective_density_of_conduction_states_at_300_K_per_cm3": 1.3e+20, "conduction_bottom_at": "zone-boundary point k = (0, 0.5, 1)", "distance_to_the_next_conduction_band_eV": 0.24, "hole_mass_mₑ": 0.65, "hole_masses_by_direction_mₑ": {"in the ab plane": 0.49, "along c": 1.9}, "hole_density_of_states_mass_mₑ": 1.2, "effective_density_of_valence_states_at_300_K_per_cm3": 3.3e+19, "valence_top_at": "Γ", "distance_to_the_next_valence_band_eV": 0.0}, "ground_state": {"method": "r²SCAN", "program": "dft", "energy_above_hull_meV_per_atom": 15, "magnetic_order": "none"}, "notes_on_the_results": {"notes": ["Electrons, whose edge lies at the zone-boundary point k = (0, 0.5, 1): 0.24 mₑ in the ab plane and 73 along c, with a harmonic mean of 0.37. Their density-of-states mass, with all bands and valleys, is 2.94 mₑ. At the edge's own wavevector, the next band lies 0.61 eV higher. Among the states within 0.1 eV of the edge, that vertical distance falls to about 0.24 eV.", "Two bands meet at the valence top, to within 5 meV.", "The remaining notes are on the crystal's structure and ground state.", "At its size, the gap in r²SCAN is typically 20 to 40% too narrow, by our tests, and can be under half the real one."]}, "run_times": {"this_property": ["r²SCAN single point with band energies, 4 runs (8 atoms, 100 k-points): from 7 s (bands at 77 k-points) to 14 s (bands at 268 k-points) on 4 vCPUs (Intel Xeon), summing to 41 s.", "r²SCAN single point with band energies, 2 runs (8 atoms, 100 k-points, bands at 320 k-points): 3 to 6 s each on 16 vCPUs (Intel Xeon).", "BoltzTraP2, band interpolation and Boltzmann transport (8 atoms, 5 bands, 628 irreducible k-points): 33 s on 4 vCPUs (AMD EPYC).", "Together these used 7.3 vCPU-minutes."]}}